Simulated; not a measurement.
{"material": "amorphous SiO₂/largely crystalline HfO₂ with an oxide layer of 75% Nd and 25% Dy", "family": "dipole layers between amorphous silica and largely crystalline hafnia", "design": {"dopant": "Dy", "codopant": "Nd", "share": 75}, "added_cations_1e14_per_cm2": {"Dy": 1.81, "Nd": 5.44}, "method": "Learned potentials made this structure. NEP89 quenched the two films, and PET-MAD relaxed them, and then, with every mass set to 25 u, melted the middle of the stack at 5000 K, held it at 3200 K for 4.5 ps, cooled it to 1400 K in 9 ps and then to 100 K, and relaxed it. r²SCAN in our DFT code at 500 eV (PAW, Γ point, dipole correction) then relaxed it for up to 12 steps, towards 0.12 eV/Å. Atoms tagged 0 stayed where the potentials put them, and those tagged 2 moved as one body. The undoped stacks' and crystalline oxides' values were calculated beforehand in our DFT code, with the same PAW files. A threshold shift is the vacuum step of a blank, which is the same stack with a layer of HfO₂, less this stack's. The learned potential is poor for open 4f shells, so it melted Y in place of Dy, and only the DFT relaxation tells the two apart. There Dy is trivalent, with its 4f electrons held in the core, so their levels are left out of the gap. The learned potential is poor for open 4f shells, so it melted La in place of Nd, and only the DFT relaxation tells the two apart. There Nd is trivalent, with its 4f electrons held in the core, so their levels are left out of the gap.", "check_against_measurements": "This method missed its check: for six elements, differences between mean shifts were 0.32 V off, where 0.25 was allowed and predicting no change gives 0.44. That supports a large change's direction, and not its size. The other quantities are unchecked. Measured with Dy alone, in other stacks: about −0.25 V from a 1 nm cap, of which an unknown share reached the interface (Van Elshocht et al., Journal of Vacuum Science and Technology B 27, 209, 2009). No measured shift was compared for Nd.", "limits": "There is no silicon channel, gate metal or fixed charge, and the layer was put at the interface by hand. The potentials have no explicit long-range electrostatics. PET-MAD's energies favour large dipoles more than r²SCAN's do, so it probably exaggerates differences between layers. The slab's free faces can set its gap. The melt's height is fixed by an assumed volume for each oxide, which the added thickness mostly repeats.", "note": "This is one small glass. Its step scatters from glass to glass by 0.6 to 1.2 V, depending on the layer, so only the mean of many is a prediction. A state's shares are as our DFT code divides it among the atoms, and another division would give other shares.", "caution": "Some of these results are doubtful; see the notes after them.", "zero_of_the_shifts": "The blank only adds HfO₂ to HfO₂, which should shift nothing, yet its vacuum step lies 0.26 ± 0.05 V from that of the stack with no layer, for an unknown cause. So the zero of these shifts is unsure by about that much, and those from the blank were mostly more negative than the measured ones.", "threshold_shift_of_all_cells_V": {"mean": -0.584, "standard_error": 0.072, "cells": 128, "mean_from_the_stack_with_no_layer": -0.319}, "r2SCAN": {"vacuum_step_hafnia_less_silica_eV": 0.185, "slab_gap_eV": 3.331, "highest_filled_state_shares": {"O": 0.93, "Si": 0.0, "Hf": 0.01, "Nd": 0.02, "Dy": 0.03}, "lowest_empty_state_shares": {"O": 0.64, "Si": 0.12, "Hf": 0.01, "Nd": 0.21, "Dy": 0.01}, "threshold_shift_V": -1.33, "largest_force_left_eV_per_angstrom": 0.088, "dopants": {"Dy": {"effective_coordination_number": 4.35, "oxygen_bond_angstrom": 2.205, "share_of_its_oxygens_on_Si": 0.3, "share_of_its_oxygens_on_Hf": 0.4}, "Nd": {"effective_coordination_number": 5.57, "oxygen_bond_angstrom": 2.352, "share_of_its_oxygens_on_Si": 0.12, "share_of_its_oxygens_on_Hf": 0.77}}, "Si_O_Si_bridges": 45, "oxygens_on_one_Si": 6, "O_O_bonds": 0}, "structure_from_the_learned_potentials": {"cell_angstrom": [10.5, 10.5, 29.0], "elements": "O O O O O O O O O Si O O Si Si O Si Si Si O O O O O O O Si O O O O O Si O O O O O O O O O O Si Si Si O Si O O O Si O O O Si Si O O Si Si Si O Si O Si Si O O Si O Si Si O Hf O O Hf Hf Hf O O Hf Hf O O O O Hf O O O O Hf Hf Hf Hf Hf O O O O Hf Hf O O O Hf O Hf O O O Hf Hf O O Hf O O Hf O Hf O O O Hf Hf O O O O O O Hf O O O O O O O O O O O O O O Nd O O Nd Nd Nd Dy Nd Nd O O Dy O O O O", "tags": "01101110110101000101001000100111001000011100110111111101000100000100111121112212122111121122111111222112222212221121222222121221111122122212111111111111111111111111", "positions_angstrom": [[2.528, 2.356, 7.63], [2.988, 8.058, 10.753], [9.569, 0.432, 10.555], [9.384, 2.866, 5.357], [2.561, 2.545, 12.134], [6.989, 1.514, 15.349], [1.397, 0.297, 14.916], [5.701, 1.542, 8.015], [4.159, 2.176, 10.079], [1.728, 7.865, 9.785], [9.777, 0.232, 5.627], [0.544, 4.382, 11.674], [1.121, 2.605, 8.404], [9.455, 0.751, 12.141], [4.651, 5.591, 5.087], [5.046, 5.304, 8.242], [5.757, 1.38, 6.402], [9.874, 9.629, 9.645], [10.267, 6.33, 7.443], [7.865, 1.081, 12.459], [6.161, 8.542, 7.745], [0.676, 4.146, 8.247], [5.242, 1.868, 12.451], [8.3, 8.687, 6.075], [2.06, 7.514, 8.228], [2.782, 2.344, 6.011], [3.437, 0.124, 11.484], [6.246, 7.569, 5.302], [6.214, 5.723, 7.21], [0.867, 6.654, 10.424], [0.944, 9.279, 9.758], [10.263, 5.623, 10.95], [2.756, 3.814, 5.324], [6.211, 10.37, 5.928], [6.773, 2.14, 10.346], [10.495, 1.789, 7.563], [9.468, 9.701, 8.081], [2.093, 6.323, 5.918], [4.251, 1.66, 5.789], [5.235, 9.097, 10.141], [1.138, 2.303, 9.988], [7.02, 7.15, 10.128], [6.706, 8.83, 6.248], [8.045, 3.649, 5.944], [4.067, 9.142, 11.302], [7.276, 3.667, 12.556], [3.29, 5.213, 5.906], [9.104, 8.476, 10.451], [10.426, 2.035, 12.37], [4.791, 6.649, 9.12], [3.847, 1.678, 11.582], [5.577, 4.066, 9.101], [7.307, 8.057, 12.561], [1.568, 8.559, 13.649], [1.117, 7.121, 6.957], [6.8, 2.291, 11.971], [1.428, 1.684, 5.363], [7.371, 4.934, 5.115], [9.78, 4.975, 8.209], [1.069, 2.825, 11.522], [6.162, 5.963, 5.604], [6.855, 2.518, 5.967], [9.676, 9.382, 6.511], [8.59, 4.231, 7.384], [10.389, 1.69, 5.931], [5.852, 7.9, 9.223], [3.717, 4.89, 7.436], [0.492, 8.458, 6.265], [8.128, 7.538, 11.299], [9.318, 5.137, 9.726], [5.562, 2.464, 9.326], [0.504, 9.544, 14.313], [3.501, 9.164, 23.913], [5.092, 1.533, 16.222], [7.088, 9.054, 16.257], [7.092, 8.021, 19.808], [1.752, 2.763, 23.482], [1.753, 8.012, 23.48], [1.288, 1.756, 16.345], [7.004, 6.723, 23.849], [3.283, 2.427, 16.136], [3.501, 5.348, 22.382], [5.252, 8.011, 23.481], [4.955, 0.281, 17.772], [4.698, 10.496, 14.992], [5.62, 5.652, 18.065], [5.666, 3.022, 17.675], [0.006, 0.098, 22.381], [10.484, 5.76, 20.229], [1.857, 0.335, 17.996], [0.0, 3.914, 23.906], [5.251, 9.478, 22.093], [1.791, 1.579, 19.669], [6.973, 9.488, 18.286], [5.318, 6.873, 19.727], [9.015, 7.266, 19.726], [8.517, 2.102, 16.589], [6.859, 5.5, 20.284], [0.003, 6.724, 23.849], [3.504, 1.474, 23.855], [1.753, 4.227, 22.09], [3.484, 9.41, 18.419], [0.276, 9.356, 17.442], [8.755, 9.482, 22.089], [1.754, 1.501, 21.901], [8.756, 6.753, 21.894], [8.752, 2.761, 23.475], [0.003, 9.166, 23.906], [8.594, 1.543, 19.772], [7.0, 3.912, 23.902], [5.249, 1.499, 21.895], [7.004, 1.472, 23.846], [7.192, 4.319, 18.609], [1.824, 6.678, 19.773], [5.252, 6.75, 21.897], [3.386, 8.022, 19.82], [5.251, 2.762, 23.476], [8.752, 4.231, 22.087], [8.758, 1.502, 21.893], [0.002, 5.347, 22.38], [1.755, 6.749, 21.897], [7.003, 0.096, 22.38], [10.065, 0.732, 16.993], [3.502, 3.915, 23.908], [0.492, 8.119, 19.181], [7.001, 5.348, 22.38], [3.502, 0.097, 22.386], [8.491, 6.004, 18.269], [9.014, 3.083, 18.412], [9.509, 5.942, 15.468], [3.607, 5.555, 20.186], [3.326, 0.217, 20.134], [1.755, 9.476, 22.088], [8.754, 8.014, 23.477], [7.105, 0.154, 20.248], [3.502, 6.722, 23.852], [0.003, 1.473, 23.852], [5.25, 4.229, 22.086], [2.35, 8.657, 16.932], [7.003, 9.164, 23.906], [7.631, 0.935, 18.011], [7.175, 2.952, 20.096], [10.248, 2.938, 15.594], [1.882, 5.844, 17.967], [10.235, 8.883, 15.587], [5.24, 8.318, 18.164], [6.992, 5.738, 14.25], [10.451, 0.732, 20.164], [6.774, 9.865, 14.171], [9.116, 6.309, 11.891], [4.827, 7.119, 14.893], [3.523, 4.279, 17.939], [5.466, 6.377, 12.932], [10.353, 4.928, 17.26], [8.701, 4.496, 14.22], [7.014, 6.693, 16.249], [5.255, 1.738, 19.672], [7.849, 4.032, 16.391], [8.911, 8.858, 18.273], [3.353, 8.747, 14.868], [3.286, 2.886, 19.728], [9.827, 10.11, 13.234], [4.606, 8.659, 12.73], [1.297, 2.897, 18.062]]}, "structure_after_r2SCAN": {"cell_angstrom": [10.5, 10.5, 29.0], "elements": "O O O O O O O O O Si O O Si Si O Si Si Si O O O O O O O Si O O O O O Si O O O O O O O O O O Si Si Si O Si O O O Si O O O Si Si O O Si Si Si O Si O Si Si O O Si O Si Si O Hf O O Hf Hf Hf O O Hf Hf O O O O Hf O O O O Hf Hf Hf Hf Hf O O O O Hf Hf O O O Hf O Hf O O O Hf Hf O O Hf O O Hf O Hf O O O Hf Hf O O O O O O Hf O O O O O O O O O O O O O O Nd O O Nd Nd Nd Dy Nd Nd O O Dy O O O O", "tags": "01101110110101000101001000100111001000011100110111111101000100000100111121112212122111121122111111222112222212221121222222121221111122122212111111111111111111111111", "positions_angstrom": [[2.528, 2.356, 7.63], [2.98, 8.055, 10.724], [9.475, 0.48, 10.46], [9.384, 2.866, 5.357], [2.522, 2.562, 12.12], [6.705, 1.499, 15.128], [1.238, 0.265, 14.719], [5.701, 1.542, 8.015], [4.122, 2.24, 10.064], [1.703, 7.876, 9.783], [9.777, 0.232, 5.627], [0.526, 4.391, 11.646], [1.121, 2.605, 8.404], [9.372, 0.762, 12.058], [4.651, 5.591, 5.087], [5.046, 5.304, 8.242], [5.757, 1.38, 6.402], [9.851, 9.641, 9.646], [10.267, 6.33, 7.443], [7.799, 1.079, 12.443], [6.161, 8.542, 7.745], [0.676, 4.146, 8.247], [5.188, 1.798, 12.413], [8.3, 8.687, 6.075], [2.06, 7.514, 8.228], [2.782, 2.344, 6.011], [3.357, 0.139, 11.363], [6.246, 7.569, 5.302], [6.214, 5.723, 7.21], [0.851, 6.656, 10.407], [0.922, 9.292, 9.758], [10.237, 5.642, 10.948], [2.756, 3.814, 5.324], [6.211, 10.37, 5.928], [6.735, 2.091, 10.33], [10.495, 1.789, 7.563], [9.468, 9.701, 8.081], [2.093, 6.323, 5.918], [4.251, 1.66, 5.789], [5.204, 9.117, 10.089], [1.133, 2.294, 9.978], [7.013, 7.157, 10.1], [6.706, 8.83, 6.248], [8.045, 3.649, 5.944], [4.031, 9.173, 11.243], [7.166, 3.691, 12.466], [3.29, 5.213, 5.906], [9.092, 8.474, 10.43], [10.351, 2.041, 12.304], [4.784, 6.647, 9.112], [3.79, 1.68, 11.544], [5.592, 4.061, 9.075], [7.238, 8.132, 12.489], [1.462, 8.49, 13.478], [1.117, 7.121, 6.957], [6.738, 2.281, 11.953], [1.428, 1.684, 5.363], [7.371, 4.934, 5.115], [9.78, 4.975, 8.209], [1.023, 2.826, 11.51], [6.162, 5.963, 5.604], [6.855, 2.518, 5.967], [9.676, 9.382, 6.511], [8.59, 4.231, 7.384], [10.389, 1.69, 5.931], [5.843, 7.902, 9.219], [3.717, 4.89, 7.436], [0.492, 8.458, 6.265], [8.1, 7.562, 11.294], [9.304, 5.143, 9.717], [5.542, 2.464, 9.323], [0.391, 9.484, 14.124], [3.194, 9.125, 23.633], [4.816, 1.535, 16.006], [6.827, 8.991, 16.002], [6.805, 7.976, 19.53], [1.445, 2.724, 23.202], [1.446, 7.973, 23.2], [1.039, 1.754, 16.111], [6.697, 6.684, 23.569], [3.023, 2.46, 15.907], [3.194, 5.309, 22.102], [4.945, 7.972, 23.201], [4.681, 0.278, 17.555], [4.424, 10.47, 14.823], [5.324, 5.634, 17.77], [5.361, 2.995, 17.465], [-0.301, 0.059, 22.102], [10.194, 5.704, 19.92], [1.581, 0.336, 17.742], [-0.307, 3.874, 23.626], [4.944, 9.439, 21.813], [1.512, 1.565, 19.42], [6.69, 9.459, 18.032], [5.015, 6.842, 19.449], [8.728, 7.248, 19.473], [8.257, 2.091, 16.339], [6.528, 5.458, 20.01], [-0.304, 6.685, 23.569], [3.196, 1.434, 23.575], [1.446, 4.188, 21.811], [3.21, 9.4, 18.211], [0.003, 9.344, 17.216], [8.448, 9.443, 21.809], [1.447, 1.462, 21.621], [8.448, 6.714, 21.615], [8.445, 2.722, 23.195], [-0.304, 9.126, 23.626], [8.286, 1.51, 19.513], [6.692, 3.873, 23.622], [4.942, 1.46, 21.615], [6.696, 1.433, 23.566], [6.866, 4.279, 18.364], [1.539, 6.649, 19.494], [4.945, 6.711, 21.617], [3.103, 7.989, 19.581], [4.944, 2.723, 23.196], [8.445, 4.191, 21.808], [8.451, 1.463, 21.613], [-0.305, 5.308, 22.1], [1.448, 6.71, 21.617], [6.696, 0.057, 22.1], [9.797, 0.717, 16.684], [3.195, 3.876, 23.628], [0.212, 8.104, 18.952], [6.694, 5.308, 22.1], [3.195, 0.058, 22.106], [8.189, 5.961, 18.049], [8.727, 3.044, 18.182], [9.334, 5.978, 15.421], [3.311, 5.513, 19.885], [3.039, 0.198, 19.884], [1.448, 9.437, 21.809], [8.447, 7.975, 23.197], [6.783, 0.119, 19.955], [3.195, 6.683, 23.572], [-0.304, 1.434, 23.572], [4.943, 4.19, 21.806], [2.088, 8.625, 16.744], [6.696, 9.124, 23.626], [7.373, 0.898, 17.729], [6.857, 2.902, 19.837], [10.01, 2.972, 15.384], [1.592, 5.792, 17.702], [10.058, 8.844, 15.359], [4.944, 8.311, 17.912], [6.944, 5.833, 14.042], [10.154, 0.71, 19.867], [6.489, 9.885, 14.0], [9.088, 6.33, 11.88], [4.624, 7.036, 14.759], [3.244, 4.241, 17.739], [5.37, 6.445, 12.82], [10.067, 4.834, 17.206], [8.621, 4.562, 14.117], [6.86, 6.666, 16.076], [4.972, 1.687, 19.412], [7.585, 4.024, 16.162], [8.628, 8.827, 18.011], [3.177, 8.664, 14.783], [3.036, 2.838, 19.465], [9.769, 10.041, 13.012], [4.602, 8.738, 12.665], [1.025, 2.895, 17.823]]}, "notes_on_the_results": {"known_limit": "Where our DFT code holds a lanthanide's 4f shell in the core, it uses pslibrary's PAW files with an added f projector. That projector was set by agreement with VASP, so a repeat in VASP isn't wholly independent. "}, "run_times": ["melt and quench of 2 cells with the learned potential PET-MAD, 64 runs (164 atoms): 2,217 to 6,336 s each on 4 vCPUs (AMD EPYC, Intel Xeon).", "r²SCAN relaxation in our DFT code, 128 runs (164 atoms): 153 to 1,060 s each on 16 vCPUs (AMD EPYC, Intel Xeon).", "HSE06 single point in our DFT code, 4 runs (164 atoms): 430 to 1,171 s each on 16 vCPUs (AMD EPYC, Intel Xeon)."]}